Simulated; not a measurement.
{"formula": "Ba2V2OSe2F2", "space_group": "I4/mmm", "property": "infrared spectrum", "method": {"name": "r²SCAN, from the harmonic vibrations at Γ and the Born charges, with those charges from Berry phases, and with the electronic permittivity in HSE06", "program": "dft", "known_error": "In our tests of r²SCAN on 200 measured infrared and Raman lines of 41 crystals, half of the frequencies were within 1.6% and nine in ten within 7%, soft ones worst, but no intensity was compared with a measurement; none of those tests was on a magnet."}, "notes": ["In our tests HSE06's electronic permittivity was 5% below the measured one in MnO, and 7 to 25% below PBEsol+U's in four oxides.", "By symmetry, the optical modes are 2A1g + B1g + 3Eg, seen in Raman spectra alone; 4A2u + 5Eu, seen in infrared spectra alone; and B2u, seen in neither.", "Only a few kinds of bond are examined in naming a mode's motion, so it may also stretch others.", "The lines are at their harmonic, transverse frequencies. Stability away from Γ wasn't calculated. Intensities are areas, averaged over directions and for a mole of the formula as it's written. A relative one has the largest as 100, and is null where symmetry forbids the line. Brackets give the direction of the field that is absorbed. Only the main shares of the kinetic energy are given.", "The remaining notes are on the crystal's structure and ground state.", "r²SCAN can choose the wrong magnetic order, or give one to a crystal that really has none."], "caution": "Some of these results are doubtful; see the notes after them.", "values": {"infrared_active_lines": 9, "strongest_line_cm-1": 428, "its_intensity_km_per_mol": 1357, "total_intensity_km_per_mol": 3143, "highest_polar_longitudinal_frequency_cm-1": 479, "lines": [{"frequency_cm-1": 29, "symmetry": "A2u (∥ c)", "relative_intensity": 11, "raman_active": false, "kinetic_energy": "O 51%, Ba 32%"}, {"frequency_cm-1": 85, "symmetry": "Eg", "relative_intensity": null, "raman_active": true, "kinetic_energy": "Ba 85%"}, {"frequency_cm-1": 87, "symmetry": "Eu (⊥ c)", "relative_intensity": 3, "raman_active": false, "kinetic_energy": "Ba 40%, V 30%, Se 20%"}, {"frequency_cm-1": 135, "symmetry": "A2u (∥ c)", "relative_intensity": 0, "raman_active": false, "kinetic_energy": "O 44%, Se 28%"}, {"frequency_cm-1": 136, "symmetry": "A1g", "relative_intensity": null, "raman_active": true, "kinetic_energy": "Ba 88%"}, {"frequency_cm-1": 141, "symmetry": "Eg", "relative_intensity": null, "raman_active": true, "kinetic_energy": "Se 87%"}, {"frequency_cm-1": 163, "symmetry": "Eu (⊥ c)", "relative_intensity": 2, "raman_active": false, "kinetic_energy": "V 57%, Se 30%"}, {"frequency_cm-1": 169, "symmetry": "B2u", "relative_intensity": null, "raman_active": false, "kinetic_energy": "V 100%"}, {"frequency_cm-1": 184, "symmetry": "Eu (⊥ c)", "relative_intensity": 26, "raman_active": false, "kinetic_energy": "V 75%, Se 23%"}, {"frequency_cm-1": 186, "symmetry": "A1g", "relative_intensity": null, "raman_active": true, "kinetic_energy": "Se 88%"}, {"frequency_cm-1": 208, "symmetry": "A2u (∥ c)", "relative_intensity": 12, "raman_active": false, "kinetic_energy": "V 61%, Se 30%"}, {"frequency_cm-1": 208, "symmetry": "Eu (⊥ c)", "relative_intensity": 40, "raman_active": false, "kinetic_energy": "F 88%"}, {"frequency_cm-1": 210, "symmetry": "B1g", "relative_intensity": null, "raman_active": true, "kinetic_energy": "F 100%"}, {"frequency_cm-1": 265, "symmetry": "Eg", "relative_intensity": null, "raman_active": true, "kinetic_energy": "F 98%"}, {"frequency_cm-1": 284, "symmetry": "A2u (∥ c)", "relative_intensity": 38, "raman_active": false, "kinetic_energy": "F 83%"}, {"frequency_cm-1": 428, "symmetry": "Eu (⊥ c)", "relative_intensity": 100, "raman_active": false, "kinetic_energy": "O 79%, V 20%", "motion": "stretches V–O"}]}, "structure": {"cell": {"a": 4.222, "c": 19.277}, "sites": [["Ba", "4e", 0, 0, 0.1686], ["V", "4c", 0, 0.5, 0], ["O", "2a", 0, 0, 0], ["Se", "4e", 0, 0, 0.4113], ["F", "4d", 0, 0.5, 0.25]], "relaxed_in": "r²SCAN", "starting_structure": "a calculated one from the Open Quantum Materials Database"}, "ground_state": {"method": "r²SCAN", "program": "dft", "energy_above_hull_meV_per_atom": 2, "magnetic_order": "antiferromagnetic"}, "notes_on_the_results": {"notes": ["The Born charges, as means over directions and each element's atoms, are 2.95 for Ba, 1.61 for V, −2.28 for O, −1.71 for Se and −1.71 for F. A line's dipole needn't follow from the mean Born charges, since their principal values run from 0.37 to 2.54 for V, from −3.07 to −0.68 for O, from −1.98 to −1.18 for Se and from −2.36 to −1.38 for F.", "The polar mode at 29 cm⁻¹ is so soft that a small error in the forces would move it far.", "The remaining notes are on the crystal's structure and ground state.", "Without a U, the gap in r²SCAN of a compound with moments on an open d shell can be several times too narrow."]}, "run_times": {"this_property": ["r²SCAN finite-difference Γ-point phonons with their ground state, 2 runs (9 atoms, spin-polarised): 2.4 min (128 k-points) and 9.2 min (576 k-points) on 16 vCPUs (Intel Xeon).", "r²SCAN single point with Berry-phase polarisation, 13 runs (9 atoms, 9×9×9 k-mesh, spin-polarised): 26 s to 1.8 min each on 16 vCPUs (Intel Xeon), summing to 10 min.", "HSE06 single point (9 atoms, 75 k-points, spin-polarised): 47 s on 16 vCPUs (Intel Xeon).", "HSE06 DFPT permittivity and Born charges with their ground state (9 atoms, 75 k-points, further k-points of its own for the field's response, spin-polarised): 6.9 min on 32 vCPUs (Intel Xeon).", "Together these used 9.7 vCPU-hours."]}}